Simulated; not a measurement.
{"formula": "C2H8AuBrN4S2", "space_group": "C2/c", "property": "Mössbauer parameters", "of": {"nucleus": "197Au"}, "method": {"name": "r²SCAN+rVV10", "program": "dft", "known_error": "Those of linear gold(I) were 11 to 38% too small, and those of square-planar gold(III) up to 1.9 mm/s off, most of all where the measured one is near zero."}, "notes": ["Spin–orbit coupling is left out, which can move the gradients at and beside Au. In our tests it moved some heavy elements' by next to nothing, and Bi's in Bi₂Se₃ by over half.", "The line was fitted to shifts from −1.47 to +2.45 mm/s, so one outside that range may be further off.", "The remaining notes are on the crystal's structure and ground state.", "In a crystal of molecules, the gap in r²SCAN+rVV10 was typically 35 to 45% narrower than by G₀W₀ in our tests.", "With spin–orbit coupling a gap in r²SCAN+rVV10 is usually too narrow, so it needn't be nearer the real one than the gap without."], "structure": {"cell": {"a": 8.613, "b": 16.118, "c": 6.469, "beta": 98.06}, "sites": [["Au", "4a", 0, 0, 0], ["C", "8f", 0.2414, 0.1375, 0.206], ["N", "8f", 0.1823, 0.4298, 0.718], ["N", "8f", 0.2127, 0.2889, 0.7165], ["H", "8f", 0.1024, 0.4254, 0.5864], ["H", "8f", 0.1213, 0.284, 0.5997], ["H", "8f", 0.2141, 0.4866, 0.7746], ["H", "8f", 0.2219, 0.2623, 0.2418], ["S", "8f", 0.0888, 0.1343, 0.003], ["Br", "4e", 0, 0.3689, 0.25]], "relaxed_in": "r²SCAN+rVV10", "starting_structure": "a measured one from the Crystallography Open Database"}, "values": {"sites": {"Au": {"isomer_shift_mm_per_s": null, "quadrupole_splitting_mm_per_s": -6.23, "Vzz_1e21_V_per_m2": -56.1, "asymmetry": 0.54, "Vzz_axis": "towards a neighbouring S"}}}, "ground_state": {"method": "r²SCAN+rVV10", "program": "dft", "energy_above_hull_meV_per_atom": 49, "magnetic_order": "none"}, "notes_on_the_results": {"notes": ["The parameters are for atoms at rest. Velocities are for the γ ray of 77.3 keV. The splitting has the sign of eQVzz, for the ground level's tabulated quadrupole moment Q of +547 mb (Stone, IAEA, INDC(NDS)-0833, 2021).", "At Au the isomer shift comes out as +2.96 mm/s.", "By Löwdin's projections in the DFT code, Au's d orbitals hold 9.68 electrons, and dxy + dx²−y² − (dxz + dyz)/2 − dz² is +0.25, with z along the axis of Vzz. These counts move charge from anions to cations, so they compare only between sites with like neighbours, and to about 0.03 electron. A positive imbalance makes Vzz more positive, but uneven p orbitals, which aren't counted, often outweigh it.", "The isomer shift is against a source in Pt, from the density at the nucleus by a straight line that is fitted to the measured shifts of 12 sites. It misses those by nearly a fifth of their range, so the shift isn't given as a value."]}, "run_times": {"this_property": ["r²SCAN+rVV10 single point with electric field gradients (36 atoms, 90 k-points): 79 s on 4 vCPUs (Intel Xeon).", "r²SCAN+rVV10 single point (36 atoms, 90 k-points): 26 s on 16 vCPUs (AMD EPYC).", "Together these used 12 vCPU-minutes."]}}